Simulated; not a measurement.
{"formula": "Hf2PTe2", "space_group": "R-3m", "property": "relaxed structure and formation energy", "method": {"name": "r²SCAN+rVV10", "program": "dft", "known_error": "On layered crystals in our tests, it missed measured formation enthalpies by 0.08 eV per atom and volumes by 1.9% on average. Its competing phases and elements may have used one too. Put on one zero, their energies agreed within 0.13 meV per atom in nine of ten, but about one magnetic run in fifty ended in another state."}, "notes": ["The values with spin–orbit coupling rest on a further run, with no atom moved. All the others leave it out.", "The hull is built from a list of measured and predicted phases of these elements, in the same method. Most of those were relaxed by a learned potential and then loosely by DFT, which in a few left the potential's cell as it was.", "In our tests the cohesive energies of 22 transition metals missed by 0.4 eV per atom on average, and a compound carries its elements' errors in proportion.", "The states at the Fermi level are averaged over about 0.1 eV.", "The formation energy is relative to hcp Hf, black P (measured enthalpies usually start from red P or else from white P, which lies higher) and trigonal Te.", "Our list of phases has no other structure of this formula, so none was compared."], "values": {"formation_energy_eV_per_atom": -1.178, "energy_above_hull_meV_per_atom": 0, "cohesive_energy_eV_per_atom": 5.56, "band_gap_eV": 0.0, "states_at_fermi_level_per_eV_per_atom": 0.29, "unenhanced_sommerfeld_coefficient_mJ_per_K2_per_mol_of_atoms": 0.68, "density_g_per_cm3": 8.64, "volume_Å3_per_atom": 24.71, "magnetic_order": "none", "formation_energy_with_spin_orbit_eV_per_atom": -1.174, "band_gap_with_spin_orbit_eV": 0.0, "states_at_fermi_level_with_spin_orbit_per_eV_per_atom": 0.3, "dimensions_of_bonding": 2, "is_polar": false, "nearest_neighbours_Å": {"Hf–P": 2.62, "Hf–Te": 2.87}, "neighbours": {"Hf": "3 P at 2.62 Å and 3 Te at 2.87 Å [HfP₃Te₃ octahedron, angles 83 to 93°]", "P": "6 Hf at 2.62 Å", "Te": "3 Hf at 2.87 Å"}, "shortest_distances_of_other_pairs_Å": {"Hf–Hf": 3.59}, "lowest_mixture_of_other_formulas": [{"formula": "HfTe2", "space_group": "P-3m1", "share_of_atoms": 0.6, "formation_energy_eV_per_atom": -0.981, "structure_is_from": "the Materials Project"}, {"formula": "HfP", "space_group": "P6_3/mmc", "share_of_atoms": 0.4, "formation_energy_eV_per_atom": -1.456, "structure_is_from": "the Materials Project"}], "energy_above_that_mixture_meV_per_atom": -7}, "structure": {"cell": {"a": 3.805, "c": 29.564}, "sites": [["Hf", "6c", 0, 0, 0.3814], ["P", "3a", 0, 0, 0], ["Te", "6c", 0, 0, 0.2228]], "relaxed_in": "r²SCAN+rVV10", "before_relaxation": {"source": "a calculated one, made by putting other elements into a structure from the Materials Project or the Crystallography Open Database and relaxing it with the learned potential PET-OMat", "space_group": "R-3m", "cell": {"a": 3.816, "c": 32.143}, "sites": [["Hf", "6c", 0, 0, 0.3772], ["P", "3a", 0, 0, 0], ["Te", "6c", 0, 0, 0.2313]]}}, "notes_on_the_results": {"notes": ["DFT reaches this structure both by itself and after a learned potential has taken the relaxation's first steps. No distortion of lower symmetry was looked for, except any that an order of spins or orbitals brings, so the crystal may be unstable against one.", "Through its 3 P and 3 Te, Hf shares edges with 9 Hf, and corners with 3 Hf (Hf–P–Hf 180°).", "The strongest bonds, judged by their lengths, form layers, and the shortest contact between those is Te–Te at 3.98 Å.", "No lower state came from starting with parallel spins."]}, "run_times": {"relaxation_and_ground_state": ["r²SCAN+rVV10 single point, 5 runs (5 atoms): from 8 s (338 k-points, light settings) to 18 s (338 k-points, spin-polarised, light settings) on 4 vCPUs (AMD EPYC), summing to 55 s.", "r²SCAN+rVV10 relaxation, 2 runs (5 atoms): 9 s (784 k-points, 5 steps) and 13 s (432 k-points, 7 steps) on 16 vCPUs (AMD EPYC).", "r²SCAN+rVV10 relaxation, 2 runs (5 atoms): 10 s (121 k-points, 5 steps) and 15 s (98 k-points, 6 steps) on 4 vCPUs (AMD EPYC).", "r²SCAN+rVV10 single point with band energies (5 atoms, 432 k-points, bands at 208 k-points): 8 s on 16 vCPUs (AMD EPYC).", "r²SCAN+rVV10 single point with density of states (5 atoms, 169 k-points, 1,352-point k-mesh for the density of states): 13 s on 4 vCPUs (AMD EPYC).", "r²SCAN+rVV10+SOC single point with density of states (5 atoms, 169 k-points, 1,352-point k-mesh for the density of states): 14 s on 16 vCPUs (AMD EPYC).", "Together these used 18 vCPU-minutes."]}}